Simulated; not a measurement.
{"formula": "NaPaBr4", "space_group": "C2/m", "property": "relaxed structure and formation energy", "method": {"name": "r²SCAN+rVV10", "program": "dft", "known_error": "On compounds of Pa to Cm in our tests, with or without rVV10, it missed over 50 measured formation enthalpies by 0.07 to 0.08 eV per atom and 147 volumes by 2.2% on average. Its competing phases and elements may have used any of our builds. Put on one zero, their energies agreed within 0.13 meV per atom in nine of ten, but about one magnetic run in fifty ended in another state."}, "notes": ["The values with spin–orbit coupling rest on a further run, with no atom moved and the spins started along c. All the others leave it out. With Pa to Cm we haven't tested the coupling's effect on the formation energy against measurement, and it can differ much between functionals and between programs.", "The hull is built from a list of measured and predicted phases of these elements, in the same method. Most of those were relaxed by a learned potential and then loosely by DFT, which in a few left the potential's cell as it was.", "In our tests the cohesive energies of Th to Cm missed by up to 1 eV per atom.", "A label such as Br1 counts that element's sites, in the structure's order.", "The formation energy is relative to bcc Na, tetragonal Pa and solid Br₂.", "Our list of phases has no other structure of this formula, so none was compared.", "Few compounds of Pa have been made, so a missing competing phase is likelier than usual.", "A partly filled 5f shell has several states in r²SCAN, and a calculation can end in one that is up to 0.1 eV per atom above the lowest, with another gap and another ranking of the magnetic orders.", "The moments on protactinium are the spins alone, without the orbital moment, which opposes the spin and is usually as large or larger. The real moments on protactinium, and their order, may be quite different, or they may vanish.", "Protactinium has no stable isotope, so this crystal is radioactive.", "With spin–orbit coupling a gap in r²SCAN+rVV10 is usually too narrow, so it needn't be nearer the real one than the gap without.", "r²SCAN+rVV10 can choose the wrong magnetic order, or give one to a crystal that really has none."], "caution": "Some of these results are doubtful; see the notes after them.", "values": {"formation_energy_eV_per_atom": -1.623, "energy_above_hull_meV_per_atom": 68, "cohesive_energy_eV_per_atom": 3.94, "band_gap_eV": 0.74, "gap_is_direct": true, "least_direct_gap_eV": 0.74, "density_g_per_cm3": 5.01, "volume_Å3_per_atom": 31.69, "magnetic_order": "ferromagnetic", "kind_of_order_is_decided_in_this_method": false, "net_moment_μB_per_formula_unit": 2.0, "formation_energy_with_spin_orbit_eV_per_atom": -1.609, "band_gap_with_spin_orbit_eV": 0.57, "dimensions_of_bonding": 2, "is_polar": false, "nearest_neighbours_Å": {"Pa–Br": 2.85, "Na–Br": 2.89}, "neighbours": {"Na": "6 Br (4 at 2.89 and 2 at 3.01 Å) [NaBr₆ octahedron, angles 85 to 95°]", "Pa": "6 Br (2 at 2.85 and 4 at 2.93 Å) [PaBr₆ octahedron, angles 84 to 96°]", "Br1": "2 Pa at 2.93 Å and 1 Na at 3.01 Å", "Br2": "1 Pa at 2.85 Å and 2 Na at 2.89 Å"}, "shortest_distances_of_other_pairs_Å": {"Na–Na": 3.92, "Pa–Pa": 3.92}, "lowest_mixture_of_other_formulas": [{"formula": "PaBr3", "space_group": "Cmcm", "share_of_atoms": 0.667, "formation_energy_eV_per_atom": -1.637, "structure_is_by_analogy": true}, {"formula": "NaBr", "space_group": "Fm-3m", "share_of_atoms": 0.333, "formation_energy_eV_per_atom": -1.8, "structure_is_from": "the Materials Project"}], "energy_above_that_mixture_meV_per_atom": 68}, "structure": {"cell": {"a": 14.608, "b": 3.92, "c": 7.5, "beta": 117.72}, "sites": [["Na", "2a", 0, 0, 0], ["Pa", "2d", 0, 0.5, 0.5], ["Br", "4i", 0.1354, 0, 0.7964], ["Br", "4i", 0.3763, 0, 0.7017]], "relaxed_in": "r²SCAN+rVV10", "before_relaxation": {"source": "a calculated one from the Alexandria database", "space_group": "C2/m", "cell": {"a": 16.023, "b": 3.937, "c": 7.74, "beta": 116.5}, "sites": [["Na", "2a", 0, 0, 0], ["Pa", "2d", 0, 0.5, 0.5], ["Br", "4i", 0.1237, 0, 0.7797], ["Br", "4i", 0.3897, 0, 0.7054]]}}, "notes_on_the_results": {"notes": ["DFT reaches this structure both by itself and after a learned potential has taken the relaxation's first steps. No distortion of lower symmetry was looked for, except any that an order of spins or orbitals brings, so the crystal may be unstable against one.", "Through its 6 Br, Na shares edges with 2 Na and 4 Pa. Through its 6 Br, Pa shares edges with 4 Na and 2 Pa.", "The strongest bonds, judged by their lengths, form layers, and the shortest contact between those is Br–Br at 3.86 Å.", "The magnetic order is undecided, since the lowest states are too close to rank with confidence.", "The band gap is direct, at the zone-boundary point k = (0.5, 0.5, −0.5). Both edges of the gap belong to the majority spin. The valence bands are as high at the zone-boundary point k = (0.5, 0.5, 0), to within 0.01 eV. The conduction bands are as low at a point near k = (1.01, 0.36, −0.48), to within 0.01 eV. r²SCAN puts the filled 5f levels of protactinium too high and the empty ones too low, so the real gap may be much wider than r²SCAN's, as it was by 1.5 to 2 eV in our tests of three dioxides. Here k is in the reciprocal axes of the conventional cell.", "Spin–orbit coupling changes the gap by at most a third, and on average narrows the direct gaps by under a third of the least one, so the bands are taken not to be inverted by it."]}, "run_times": {"relaxation_and_ground_state": ["The learned potential PET-MAD, first guess at the structure, which DFT may not use (6 atoms): 15 s on 4 vCPUs (AMD EPYC).", "r²SCAN+rVV10 single point, 10 runs (6 atoms): from 12 s (108 k-points, light settings) to 22 s (48 k-points, spin-polarised) on 4 vCPUs (Intel Xeon), summing to 2.8 min.", "r²SCAN+rVV10 single point, 13 runs (spin-polarised): from 6 s (12 atoms, 60 k-points, light settings) to 26 s (24 atoms, 48 k-points, light settings) on 16 vCPUs (Intel Xeon), summing to 2.4 min.", "r²SCAN+rVV10 relaxation, 6 runs (spin-polarised): from 9 s (6 atoms, 48 k-points, 5 steps) to 18 s (6 atoms, 200 k-points, 2 steps) on 16 vCPUs (Intel Xeon), summing to 74 s.", "r²SCAN+rVV10 single point with band energies, 2 runs (6 atoms, 240 k-points, spin-polarised): 14 s (bands at 184 k-points) and 15 s (bands at 76 k-points) on 16 vCPUs (Intel Xeon).", "r²SCAN+rVV10 single point with band energies (6 atoms, 64 k-points, bands at 17 k-points, spin-polarised): 22 s on 4 vCPUs (Intel Xeon).", "r²SCAN+rVV10+SOC single point with band energies, 2 runs (6 atoms, 64 k-points): 16 s (bands at 17 k-points) and 22 s (with a search for the band edges over many further k-points) on 16 vCPUs (Intel Xeon).", "Together these used 90 vCPU-minutes."]}}